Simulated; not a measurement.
{"formula": "Ca5Al2Bi6", "space_group": "Pbam", "property": "surface energy and work function", "of": {"face": "(0 1 0)", "termination": "half a plane of CaBi2, with Ca at 2.08 Å beneath it as cut"}, "method": {"name": "r²SCAN+rVV10 on a slab", "program": "dft", "known_error": "In our r²SCAN tests, work functions were 0.2 eV too low on average and up to 0.7 (37 faces of 16 crystals), and five elements' mean surface energies within 21% of measurement; compounds' are untested."}, "notes": ["The surface stress is rough: in our test on one face of a metal, it went from 0.8 to 1.9 N/m with the mesh and the thickness.", "The cut leaves half of one plane on each side, and a face that ends in a whole plane can have very different values.", "The cut breaks 14.7 Ca–Bi (3.19 to 3.54 Å), 2.9 Al–Bi (2.88 Å) and 2.9 Bi–Bi (3.06 Å) bonds per nm², for the two new faces together.", "The slab is bare and stoichiometric. A learned potential (PET-OMat) chose its cut and starting positions, from which r²SCAN+rVV10 relaxed it. A reconstruction may have been missed, and no other thickness was tried.", "The values leave out spin–orbit coupling."], "values": {"surface_energy_J_per_m2": 0.75, "work_function_eV": 3.86, "tensile_surface_stress_averaged_over_directions_N_per_m": 0.7, "outer_atoms_move_out_from_slab_middle_A": {"Bi": {"least": -0.74, "greatest": -0.09}, "Ca": 0.01}}, "structure": {"cell": {"a": 7.496, "b": 23.339, "c": 4.534}, "sites": [["Ca", "2a", 0, 0, 0], ["Ca", "4g", 0.0426, 0.4109, 0], ["Ca", "4g", 0.2344, 0.2457, 0], ["Al", "4h", 0.1867, 0.1215, 0.5], ["Bi", "4g", 0.0298, 0.8638, 0], ["Bi", "4h", 0.0076, 0.6883, 0.5], ["Bi", "4h", 0.2038, 0.5034, 0.5]], "relaxed_in": "r²SCAN+rVV10", "starting_structure": "a calculated one from the Materials Project", "slab": {"atoms": 52, "thickness_A": 23.3, "surface_cell": {"a": 4.53, "b": 14.99, "gamma": 90.0}}}, "ground_state": {"method": "r²SCAN+rVV10", "program": "dft", "energy_above_hull_meV_per_atom": 0, "magnetic_order": "none"}, "notes_on_the_results": {"notes": ["Another cut of this face gives 0.79 J/m²."]}, "run_times": {"this_property": ["The learned potential PET-OMat, first guess at the structure, which DFT may not use (26 atoms): 8 s on 4 vCPUs (AMD EPYC).", "The learned potential PET-OMat, screening and relaxations of candidate slabs, 3 runs (at most 112 atoms): from 75 s (1 face) to 6.2 min (13 faces) on 16 vCPUs, summing to 9.7 min.", "r²SCAN+rVV10 relaxation in a fixed cell, 5 runs (cell with vacuum): from 59 s (26 atoms, 40 k-points, 5 steps) to 6.3 min (104 atoms, 8 k-points, 7 steps) on 16 vCPUs (AMD EPYC), summing to 16 min.", "r²SCAN+rVV10 single point, 10 runs: from 66 s (26 atoms, 324 k-points) to 4.7 min (104 atoms, 12 k-points, cell with vacuum) on 16 vCPUs, summing to 20 min.", "Together these used 12 vCPU-hours.", "These runs were for 5 cuts of its faces together."]}}